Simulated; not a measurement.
{"formula": "C12H16Cl2CuN4O4", "space_group": "P2_1/c", "property": "effective masses", "method": {"name": "r²SCAN+rVV10 without spin–orbit coupling or phonons, as the bare bands' conductivity masses, averaged over each edge's carriers at 300 K", "program": "The DFT code and BoltzTraP2 26.3.1"}, "notes": ["A carrier's mass is the harmonic mean over directions.", "The distance to the next band is the least at one k-point, among the states within 0.1 eV of the edge.", "A density-of-states mass is that of one band with both spins which would hold as many carriers.", "The moments are held in their order, which a real crystal may have lost at 300 K. Another order, even of nearly the same energy, can halve or double a heavy mass.", "Values are capped at 50 mₑ. A heavier mass is only rough, and the interpolation's noise can make it far too light.", "Coordinates of k are in the reciprocal axes of the conventional cell.", "The remaining notes are on the crystal's structure and ground state.", "r²SCAN binds monovalent Cu in oxides too weakly against divalent Cu and the metal, by about 0.1 eV for each Cu atom in our test against measurement. So it makes Cu₂O unstable against CuO and Cu, though the real one is stable.", "Without a U, the gap in r²SCAN+rVV10 of a compound with moments on an open d shell can be several times too narrow.", "r²SCAN+rVV10 can choose the wrong magnetic order, or give one to a crystal that really has none."], "caution": "Some of these results are doubtful; see the notes after them.", "values": {"electron_mass_mₑ": "over 50", "electron_masses_by_direction_mₑ": {"at 2° from the normal to the bc plane": "over 50", "along b": "over 50", "at 2° from c": "over 50"}, "electron_density_of_states_mass_mₑ": 17, "effective_density_of_conduction_states_at_300_K_per_cm3": 1.8e+21, "conduction_bottom_at": "zone-boundary point k = (0.5, 0, 0)", "distance_to_the_next_conduction_band_of_its_spin_eV": 0.0, "distance_to_the_conduction_bottom_of_the_other_spin_eV": 0.48, "hole_mass_mₑ": "over 50", "hole_masses_by_direction_mₑ": {"along b": "over 50", "along a": "over 50", "normal to the ab plane": "over 50"}, "hole_density_of_states_mass_mₑ": 14, "effective_density_of_valence_states_at_300_K_per_cm3": 1.3e+21, "valence_top_at": "Γ", "distance_to_the_next_valence_band_of_its_spin_eV": 0.0, "distance_to_the_valence_top_of_the_other_spin_eV": 0.31}, "structure": {"cell": {"a": 6.162, "b": 9.989, "c": 13.409, "beta": 111.77}, "sites": [["N", "4e", 0.214, 0.1403, 0.0785], ["N", "4e", 0.2717, 0.635, 1.0002], ["H", "4e", 0.0045, 0.0105, 0.7814], ["H", "4e", 0.1166, 0.1459, 0.838], ["H", "4e", 0.1463, 0.0389, 0.6379], ["H", "4e", 0.2124, 0.5508, 0.9552], ["H", "4e", 0.2356, 0.7162, 0.2669], ["H", "4e", 0.4455, 0.6398, 0.0479], ["H", "4e", 0.4263, 0.5649, 0.7603], ["H", "4e", 0.4797, 0.5318, 0.3772], ["Cu", "2a", 0, 0, 0], ["C", "4e", 0.1092, 0.2421, 0.5802], ["C", "4e", 0.1439, 0.744, 0.9888], ["C", "4e", 0.2328, 0.1334, 0.6376], ["C", "4e", 0.4216, 0.7312, 0.3095], ["C", "4e", 0.4435, 0.127, 0.1304], ["C", "4e", 0.4713, 0.1479, 0.6945], ["O", "4e", 0.1044, 0.0503, 0.8494], ["O", "4e", 0.2292, 0.649, 0.5366], ["Cl", "4e", 0.1765, 0.1297, 0.3506]], "relaxed_in": "r²SCAN+rVV10", "starting_structure": "a measured one from the Crystallography Open Database"}, "ground_state": {"method": "r²SCAN+rVV10", "program": "dft", "energy_above_hull_meV_per_atom": 174, "magnetic_order": "ferromagnetic", "kind_of_order_is_decided_in_this_method": false}, "notes_on_the_results": {"notes": ["The conduction band comes within 0.02 eV of its bottom at Γ too.", "Electrons, whose edge lies at the zone-boundary point k = (0.5, 0, 0): 440 mₑ at 2° from the normal to the bc plane, 910 along b and 1500 at 2° from c, with a harmonic mean of 740. Their band comes within 0.02 eV of that edge at Γ, where the gap counts as direct. Their density-of-states mass, that of one band with both spins which would hold as many carriers as all their valleys do, is 17.1 mₑ. At the edge's own wavevector, the next band of its spin lies 0.01 eV higher. Among the states within 0.1 eV of the edge, that vertical distance falls to zero. The other spin's edge lies about 0.48 eV higher.", "Holes, whose edge lies at Γ: 70 mₑ along b, 78 along a and 340 normal to the ab plane, with a harmonic mean of 100. Their density-of-states mass, that of one band with both spins which would hold as many carriers as all their valleys do, is 13.7 mₑ. At the edge's own wavevector, the next band of its spin lies 0.01 eV lower. Among the states within 0.1 eV of the edge, that vertical distance falls to zero. The other spin's edge lies about 0.31 eV lower.", "HSE06 puts the conduction bottom at zone-boundary point k = (0.5, 0.5, −0.5), so the electrons' masses may differ from these.", "HSE06 puts the valence top near k = (0.21, 0, −0.57), so the holes' masses may differ from these.", "The gap of these bands, 1.77 eV, is well under HSE06's, 4.20, but HSE06 can overstate the gaps of such compounds, so either may be the nearer.", "A check of the slopes at some points suggests that the interpolation makes the holes about 10% too heavy.", "The remaining notes are on the crystal's structure and ground state.", "Its volume ends 5% smaller than in the measured structure from which it began. The calculation leaves out thermal and zero-point expansion.", "The magnetic order is undecided, since the lowest states are too close to rank with confidence."], "on_the_method": {"known_error": "We have no test on magnets or on crystals of molecules or on bands as narrow as its electrons' and holes', whose masses depend strongly on the functional, and whose real carriers often hop as small polarons."}}, "run_times": {"this_property": ["r²SCAN+rVV10 single point with band energies, 5 runs (78 atoms, 60 k-points, spin-polarised): from 55 s (bands at 1 k-point) to 4.6 min (bands at 320 k-points) on 16 vCPUs (Intel Xeon), summing to 13 min.", "BoltzTraP2, band interpolation and Boltzmann transport (78 atoms, 8 bands, 26 irreducible k-points): 3 s on 4 vCPUs (AMD EPYC).", "Together these used 3.4 vCPU-hours."]}}